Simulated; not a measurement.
{"material": "amorphous B₂Ba₂O₅ on GaN", "family": "amorphous insulators on GaN and silicon carbide", "design": {"channel": "GaN", "host": "Ba", "guest": "B", "share": 0.5, "nitrogen": 0}, "what": "one periodic stack of amorphous B₂Ba₂O₅ and GaN(0001), with two interfaces", "formula": "Ba26Ga120B26H18N120O74", "method": "Quenched from the melt with the learned potential PET-MAD, and partly relaxed in r²SCAN with the channel's inner planes held. The barriers use this stack's line-up, HSE06 edges for the channel, and dielectric-dependent PBE0 edges for the vibrating glass. The channel is two mirrored halves, whose backs are capped with hydrogen and face each other across a gap.", "check_against_measurements": {"summary": "Barriers for holes were compared with 18 photoemission values from three groups, mostly of simple oxides on GaN. A change of insulator within one group's values was 0.63 eV off, against 1.03 eV for predicting no change, but among the metal oxides alone it was hardly better than predicting no change. Barriers for electrons failed the same check (1.6 eV off, no better than no change), and oxynitrides, the interface's own dipole and the other properties are unchecked.", "properties": {"barrier for holes": {"bar": "missed, with an error in a change of 0.63 eV, where 0.5 was allowed and predicting no change gives 1.03", "least_change_taken_as_resolved": "0.65 eV"}}, "failed": {"barrier for electrons": "an error in a change of 1.63 eV, against a bar of 0.50 and 1.60 for predicting no change"}}, "known_limit": "Against 12 measured cases on GaN and SiC, ten of this method's conduction edges were within about 0.8 eV, as often high as low. MgO's was about 3 eV too low, and that of an oxide of Al and Ti 1.5 eV too high. So a change in the barrier for electrons between insulators was no better than predicting none.", "caveats": ["By our own rule, a cell is partly crystallised if its cations' strongest Bragg peak is over half a perfect crystal's. Glassy ones have 0.15 to 0.4 of it, and some lie between.", "The hybrid's gaps of these glasses can miss those of real films by about 2 eV either way. Silica's is 9.9 eV against a measured 8.9 (Afanas'ev and Stesmans, 2000), and MgO's barriers on GaN are 2.3 eV for holes and 0.1 for electrons, against a measured 1.2 and 2.8 (Supardan and colleagues, 2019)."], "quench_ps": 13.8, "partly_crystallised": false, "strongest_bragg_peak_of_the_cations": 0.14, "barriers_ev": {"electrons": 2.519, "holes": 0.28}, "r2scan_gap_at_one_k_point_ev": 1.272, "largest_force_left_ev_angstrom": 0.047, "structure_from_learned_potential": {"lattice_angstrom": [[9.567, 5.524, 0.0], [-9.567, 5.524, 0.0], [0.0, 0.0, 51.907]], "sites_fractional": [["Ga", 0.9953, 0.5022, 0.5409], ["Ga", 0.1732, 0.8292, 0.5395], ["Ga", 0.9964, 0.995, 0.5396], ["Ga", 0.1662, 0.3315, 0.5327], ["Ga", 0.3276, 0.6624, 0.5404], ["Ga", 0.337, 0.1692, 0.5454], ["Ga", 0.5117, 0.4993, 0.5432], ["Ga", 0.6666, 0.8348, 0.5417], ["Ga", 0.5018, 0.9995, 0.5319], ["Ga", 0.666, 0.3211, 0.5434], ["Ga", 0.8375, 0.6645, 0.5402], ["Ga", 0.8409, 0.161, 0.5412], ["N", 0.1629, 0.6602, 0.5269], ["N", 0.3349, 0.0038, 0.5282], ["N", 0.1676, 0.1639, 0.5287], ["N", 0.3381, 0.4991, 0.5293], ["N", 0.4944, 0.8269, 0.5276], ["N", 0.5018, 0.3284, 0.5296], ["N", 0.6715, 0.6697, 0.5289], ["N", 0.8329, 0.996, 0.5269], ["N", 0.6752, 0.1613, 0.5273], ["N", 0.8263, 0.4924, 0.5281], ["N", 0.0067, 0.8332, 0.5284], ["N", 1.0, 0.3365, 0.5282], ["Ga", 0.1657, 0.6654, 0.49], ["Ga", 0.3312, 0.0012, 0.49], ["Ga", 0.1674, 0.1639, 0.4902], ["Ga", 0.337, 0.5022, 0.4903], ["Ga", 0.4999, 0.8306, 0.4896], ["Ga", 0.5004, 0.3324, 0.492], ["Ga", 0.6675, 0.667, 0.4912], ["Ga", 0.8327, 0.9994, 0.4902], ["Ga", 0.6702, 0.1693, 0.4897], ["Ga", 0.8316, 0.4987, 0.4908], ["Ga", 0.0002, 0.8327, 0.4906], ["Ga", 0.9977, 0.3342, 0.4899], ["N", 0.0, 0.5, 0.4782], ["N", 0.1667, 0.8333, 0.4782], ["N", 0.0, 0.0, 0.4782], ["N", 0.1667, 0.3333, 0.4782], ["N", 0.3333, 0.6667, 0.4782], ["N", 0.3333, 0.1667, 0.4782], ["N", 0.5, 0.5, 0.4782], ["N", 0.6667, 0.8333, 0.4782], ["N", 0.5, 0.0, 0.4782], ["N", 0.6667, 0.3333, 0.4782], ["N", 0.8333, 0.6667, 0.4782], ["N", 0.8333, 0.1667, 0.4782], ["Ga", 0.0, 0.5, 0.4405], ["Ga", 0.1667, 0.8333, 0.4405], ["Ga", 0.0, 0.0, 0.4405], ["Ga", 0.1667, 0.3333, 0.4405], ["Ga", 0.3333, 0.6667, 0.4405], ["Ga", 0.3333, 0.1667, 0.4405], ["Ga", 0.5, 0.5, 0.4405], ["Ga", 0.6667, 0.8333, 0.4405], ["Ga", 0.5, 0.0, 0.4405], ["Ga", 0.6667, 0.3333, 0.4405], ["Ga", 0.8333, 0.6667, 0.4405], ["Ga", 0.8333, 0.1667, 0.4405], ["N", 0.1667, 0.6667, 0.4281], ["N", 0.3333, 1.0, 0.4281], ["N", 0.1667, 0.1667, 0.4281], ["N", 0.3333, 0.5, 0.4281], ["N", 0.5, 0.8333, 0.4281], ["N", 0.5, 0.3333, 0.4281], ["N", 0.6667, 0.6667, 0.4281], ["N", 0.8333, 1.0, 0.4281], ["N", 0.6667, 0.1667, 0.4281], ["N", 0.8333, 0.5, 0.4281], ["N", 0.0, 0.8333, 0.4281], ["N", 1.0, 0.3333, 0.4281], ["Ga", 0.1667, 0.6667, 0.3904], ["Ga", 0.3333, 1.0, 0.3904], ["Ga", 0.1667, 0.1667, 0.3904], ["Ga", 0.3333, 0.5, 0.3904], ["Ga", 0.5, 0.8333, 0.3904], ["Ga", 0.5, 0.3333, 0.3904], ["Ga", 0.6667, 0.6667, 0.3904], ["Ga", 0.8333, 1.0, 0.3904], ["Ga", 0.6667, 0.1667, 0.3904], ["Ga", 0.8333, 0.5, 0.3904], ["Ga", 0.0, 0.8333, 0.3904], ["Ga", 1.0, 0.3333, 0.3904], ["N", 0.0, 0.5, 0.3781], ["N", 0.1667, 0.8333, 0.3781], ["N", 0.0, 0.0, 0.3781], ["N", 0.1667, 0.3333, 0.3781], ["N", 0.3333, 0.6667, 0.3781], ["N", 0.3333, 0.1667, 0.3781], ["N", 0.5, 0.5, 0.3781], ["N", 0.6667, 0.8333, 0.3781], ["N", 0.5, 0.0, 0.3781], ["N", 0.6667, 0.3333, 0.3781], ["N", 0.8333, 0.6667, 0.3781], ["N", 0.8333, 0.1667, 0.3781], ["Ga", 0.0, 0.5, 0.3404], ["Ga", 0.1667, 0.8333, 0.3404], ["Ga", 0.0, 0.0, 0.3404], ["Ga", 0.1667, 0.3333, 0.3404], ["Ga", 0.3333, 0.6667, 0.3404], ["Ga", 0.3333, 0.1667, 0.3404], ["Ga", 0.5, 0.5, 0.3404], ["Ga", 0.6667, 0.8333, 0.3404], ["Ga", 0.5, 0.0, 0.3404], ["Ga", 0.6667, 0.3333, 0.3404], ["Ga", 0.8333, 0.6667, 0.3404], ["Ga", 0.8333, 0.1667, 0.3404], ["N", 0.1667, 0.6667, 0.3281], ["N", 0.3333, 1.0, 0.3281], ["N", 0.1667, 0.1667, 0.3281], ["N", 0.3333, 0.5, 0.3281], ["N", 0.5, 0.8333, 0.3281], ["N", 0.5, 0.3333, 0.3281], ["N", 0.6667, 0.6667, 0.3281], ["N", 0.8333, 1.0, 0.3281], ["N", 0.6667, 0.1667, 0.3281], ["N", 0.8333, 0.5, 0.3281], ["N", 0.0, 0.8333, 0.3281], ["N", 1.0, 0.3333, 0.3281], ["H", 0.3333, 1.0, 0.3084], ["H", 0.1667, 0.1667, 0.3084], ["H", 0.3333, 0.5, 0.3084], ["H", 0.5, 0.8333, 0.3084], ["H", 0.6667, 0.6667, 0.3084], ["H", 0.6667, 0.1667, 0.3084], ["H", 0.8333, 0.5, 0.3084], ["H", 0.0, 0.8333, 0.3084], ["H", 1.0, 0.3333, 0.3084], ["Ga", 0.0024, 0.5028, 0.9986], ["Ga", 0.1657, 0.839, 0.9999], ["Ga", 0.0077, 0.0239, 0.0004], ["Ga", 0.1533, 0.3115, 0.0001], ["Ga", 0.3359, 0.6643, 0.9988], ["Ga", 0.3392, 0.169, 0.0007], ["Ga", 0.492, 0.4987, 0.9991], ["Ga", 0.6757, 0.8393, 0.9997], ["Ga", 0.4969, 0.9982, 0.9995], ["Ga", 0.6664, 0.3387, 0.0015], ["Ga", 0.828, 0.665, 0.0006], ["Ga", 0.8282, 0.1628, 0.001], ["N", 0.1693, 0.671, 0.0105], ["N", 0.3341, 0.9999, 0.0136], ["N", 0.1791, 0.1671, 0.0153], ["N", 0.3207, 0.4907, 0.0118], ["N", 0.5035, 0.8342, 0.011], ["N", 0.5006, 0.3384, 0.0124], ["N", 0.6609, 0.6654, 0.0117], ["N", 0.8359, 0.0037, 0.0143], ["N", 0.6615, 0.1682, 0.012], ["N", 0.838, 0.5032, 0.0128], ["N", 0.9957, 0.8399, 0.01], ["N", 0.9961, 0.3336, 0.0113], ["Ga", 0.1674, 0.6673, 0.0492], ["Ga", 0.3337, 0.0004, 0.0504], ["Ga", 0.1685, 0.1668, 0.0514], ["Ga", 0.3314, 0.4983, 0.0495], ["Ga", 0.5007, 0.8337, 0.0493], ["Ga", 0.4994, 0.3339, 0.05], ["Ga", 0.6654, 0.6663, 0.0497], ["Ga", 0.8338, 0.0002, 0.0508], ["Ga", 0.6655, 0.1664, 0.0499], ["Ga", 0.8346, 0.5004, 0.0502], ["Ga", 0.9997, 0.835, 0.0492], ["Ga", 0.9998, 0.3338, 0.0496], ["N", 0.0, 0.5, 0.0624], ["N", 0.1667, 0.8333, 0.0624], ["N", 0.0, 0.0, 0.0624], ["N", 0.1667, 0.3333, 0.0624], ["N", 0.3333, 0.6667, 0.0624], ["N", 0.3333, 0.1667, 0.0624], ["N", 0.5, 0.5, 0.0624], ["N", 0.6667, 0.8333, 0.0624], ["N", 0.5, 0.0, 0.0624], ["N", 0.6667, 0.3333, 0.0624], ["N", 0.8333, 0.6667, 0.0624], ["N", 0.8333, 0.1667, 0.0624], ["Ga", 0.0, 0.5, 0.1001], ["Ga", 0.1667, 0.8333, 0.1001], ["Ga", 0.0, 0.0, 0.1001], ["Ga", 0.1667, 0.3333, 0.1001], ["Ga", 0.3333, 0.6667, 0.1001], ["Ga", 0.3333, 0.1667, 0.1001], ["Ga", 0.5, 0.5, 0.1001], ["Ga", 0.6667, 0.8333, 0.1001], ["Ga", 0.5, 0.0, 0.1001], ["Ga", 0.6667, 0.3333, 0.1001], ["Ga", 0.8333, 0.6667, 0.1001], ["Ga", 0.8333, 0.1667, 0.1001], ["N", 0.1667, 0.6667, 0.1124], ["N", 0.3333, 1.0, 0.1124], ["N", 0.1667, 0.1667, 0.1124], ["N", 0.3333, 0.5, 0.1124], ["N", 0.5, 0.8333, 0.1124], ["N", 0.5, 0.3333, 0.1124], ["N", 0.6667, 0.6667, 0.1124], ["N", 0.8333, 1.0, 0.1124], ["N", 0.6667, 0.1667, 0.1124], ["N", 0.8333, 0.5, 0.1124], ["N", 0.0, 0.8333, 0.1124], ["N", 1.0, 0.3333, 0.1124], ["Ga", 0.1667, 0.6667, 0.1501], ["Ga", 0.3333, 1.0, 0.1501], ["Ga", 0.1667, 0.1667, 0.1501], ["Ga", 0.3333, 0.5, 0.1501], ["Ga", 0.5, 0.8333, 0.1501], ["Ga", 0.5, 0.3333, 0.1501], ["Ga", 0.6667, 0.6667, 0.1501], ["Ga", 0.8333, 1.0, 0.1501], ["Ga", 0.6667, 0.1667, 0.1501], ["Ga", 0.8333, 0.5, 0.1501], ["Ga", 0.0, 0.8333, 0.1501], ["Ga", 1.0, 0.3333, 0.1501], ["N", 0.0, 0.5, 0.1624], ["N", 0.1667, 0.8333, 0.1624], ["N", 0.0, 0.0, 0.1624], ["N", 0.1667, 0.3333, 0.1624], ["N", 0.3333, 0.6667, 0.1624], ["N", 0.3333, 0.1667, 0.1624], ["N", 0.5, 0.5, 0.1624], ["N", 0.6667, 0.8333, 0.1624], ["N", 0.5, 0.0, 0.1624], ["N", 0.6667, 0.3333, 0.1624], ["N", 0.8333, 0.6667, 0.1624], ["N", 0.8333, 0.1667, 0.1624], ["Ga", 0.0, 0.5, 0.2001], ["Ga", 0.1667, 0.8333, 0.2001], ["Ga", 0.0, 0.0, 0.2001], ["Ga", 0.1667, 0.3333, 0.2001], ["Ga", 0.3333, 0.6667, 0.2001], ["Ga", 0.3333, 0.1667, 0.2001], ["Ga", 0.5, 0.5, 0.2001], ["Ga", 0.6667, 0.8333, 0.2001], ["Ga", 0.5, 0.0, 0.2001], ["Ga", 0.6667, 0.3333, 0.2001], ["Ga", 0.8333, 0.6667, 0.2001], ["Ga", 0.8333, 0.1667, 0.2001], ["N", 0.1667, 0.6667, 0.2125], ["N", 0.3333, 1.0, 0.2125], ["N", 0.1667, 0.1667, 0.2125], ["N", 0.3333, 0.5, 0.2125], ["N", 0.5, 0.8333, 0.2125], ["N", 0.5, 0.3333, 0.2125], ["N", 0.6667, 0.6667, 0.2125], ["N", 0.8333, 1.0, 0.2125], ["N", 0.6667, 0.1667, 0.2125], ["N", 0.8333, 0.5, 0.2125], ["N", 0.0, 0.8333, 0.2125], ["N", 1.0, 0.3333, 0.2125], ["H", 0.3333, 1.0, 0.2321], ["H", 0.1667, 0.1667, 0.2321], ["H", 0.3333, 0.5, 0.2321], ["H", 0.5, 0.8333, 0.2321], ["H", 0.6667, 0.6667, 0.2321], ["H", 0.6667, 0.1667, 0.2321], ["H", 0.8333, 0.5, 0.2321], ["H", 0.0, 0.8333, 0.2321], ["H", 1.0, 0.3333, 0.2321], ["Ba", 0.8871, 0.5845, 0.6624], ["O", 0.0544, 0.1668, 0.9737], ["B", 0.6072, 0.8461, 0.8729], ["O", 0.9213, 0.6065, 0.751], ["B", 0.8972, 0.5711, 0.5877], ["O", 0.1855, 0.7652, 0.8657], ["O", 0.2951, 0.6497, 0.5756], ["B", 0.3307, 0.1327, 0.7655], ["O", 0.4392, 0.9812, 0.964], ["O", 0.0579, 0.8461, 0.7399], ["O", 0.9159, 0.1758, 0.5741], ["O", 0.6027, 0.9157, 0.6436], ["Ba", 0.3056, 0.7161, 0.9153], ["B", 0.3275, 0.0072, 0.9639], ["Ba", 0.6992, 0.7228, 0.6068], ["Ba", 0.8751, 0.2277, 0.8519], ["B", 0.6716, 0.2999, 0.8793], ["O", 0.7574, 0.6033, 0.7817], ["B", 0.7863, 0.5945, 0.7568], ["O", 0.2275, 0.8327, 0.8217], ["O", 0.5294, 0.8188, 0.7264], ["O", 0.3262, 0.5798, 0.8744], ["Ba", 0.3936, 0.3153, 0.9135], ["O", 0.6458, 0.148, 0.6341], ["O", 0.7436, 0.8771, 0.966], ["Ba", 0.2746, 0.4096, 0.598], ["O", 0.9781, 0.1327, 0.8139], ["Ba", 0.6451, 0.1671, 0.9312], ["O", 0.1916, 0.8978, 0.9652], ["O", 0.5274, 0.599, 0.6753], ["O", 0.8164, 0.0268, 0.9293], ["Ba", 0.0366, 0.8141, 0.7903], ["B", 0.5943, 0.9739, 0.8062], ["Ba", 0.9071, 0.324, 0.615], ["Ba", 0.0786, 0.2378, 0.6654], ["O", 0.6529, 0.8666, 0.575], ["O", 0.6168, 0.4567, 0.6586], ["O", 0.1505, 0.4276, 0.845], ["B", 0.7756, 0.2436, 0.682], ["O", 0.3552, 0.1436, 0.9647], ["B", 0.1316, 0.7596, 0.8413], ["O", 0.0893, 0.4495, 0.8885], ["O", 0.9768, 0.974, 0.6818], ["B", 0.9674, 0.0993, 0.5872], ["O", 0.1326, 0.1249, 0.9097], ["O", 0.1778, 0.4189, 0.7033], ["O", 0.281, 0.7691, 0.6132], ["O", 0.7498, 0.9404, 0.8703], ["O", 0.7054, 0.5848, 0.7365], ["O", 0.7703, 0.11, 0.9674], ["Ba", 0.5395, 0.3733, 0.709], ["Ba", 0.9762, 0.4309, 0.7219], ["O", 0.5519, 0.8674, 0.7922], ["B", 0.2572, 0.7383, 0.5881], ["O", 0.5413, 0.2266, 0.891], ["O", 0.8358, 0.4894, 0.9338], ["O", 0.3089, 0.4869, 0.9304], ["B", 0.2703, 0.3758, 0.7118], ["B", 0.5381, 0.5219, 0.6558], ["O", 0.4521, 0.4841, 0.9641], ["O", 0.3895, 0.1452, 0.7441], ["O", 0.9731, 0.9901, 0.5748], ["O", 0.1553, 0.4416, 0.634], ["B", 0.9129, 0.0012, 0.8148], ["B", 0.9811, 0.5648, 0.9419], ["Ba", 0.7108, 0.8475, 0.6866], ["O", 0.6269, 0.0711, 0.8223], ["Ba", 0.5564, 0.3312, 0.6111], ["B", 0.4406, 0.8348, 0.7139], ["O", 0.7244, 0.2799, 0.7022], ["B", 0.1233, 0.1037, 0.8835], ["O", 0.8482, 0.5343, 0.6121], ["B", 0.7778, 0.0031, 0.9541], ["B", 0.984, 0.8971, 0.6616], ["O", 0.3592, 0.4373, 0.7319], ["B", 0.7667, 0.4949, 0.9561], ["Ba", 0.3973, 0.0256, 0.857], ["O", 0.1091, 0.9045, 0.6558], ["O", 0.2217, 0.8235, 0.5734], ["Ba", 0.9304, 0.5905, 0.8825], ["O", 0.2714, 0.2663, 0.698], ["O", 0.0098, 0.6696, 0.7077], ["O", 0.9733, 0.5161, 0.5761], ["O", 0.6975, 0.3754, 0.8571], ["O", 0.2683, 0.1157, 0.7868], ["O", 0.5258, 0.506, 0.5775], ["O", 0.4423, 0.5268, 0.8088], ["B", 0.4495, 0.5753, 0.8703], ["O", 0.8645, 0.8062, 0.648], ["O", 0.671, 0.3692, 0.966], ["Ba", 0.2673, 0.29, 0.8262], ["O", 0.0203, 0.1385, 0.611], ["Ba", 0.031, 0.2853, 0.93], ["O", 0.9916, 0.6831, 0.8357], ["O", 0.5684, 0.7072, 0.8653], ["O", 0.7815, 0.2928, 0.8909], ["O", 0.8739, 0.6695, 0.5752], ["Ba", 0.6817, 0.5822, 0.8308], ["Ba", 0.3273, 0.6525, 0.6566], ["O", 0.8966, 0.3379, 0.6699], ["O", 0.9895, 0.0629, 0.8722], ["Ba", 0.5369, 0.9785, 0.5973], ["O", 0.066, 0.6744, 0.9277], ["O", 0.5151, 0.8841, 0.8799], ["O", 0.3633, 0.6477, 0.9642], ["O", 0.474, 0.5133, 0.6321], ["O", 0.0131, 0.5047, 0.9623], ["O", 0.8731, 0.8251, 0.888], ["Ba", 0.1286, 0.9394, 0.607], ["B", 0.6509, 0.0524, 0.6502], ["Ba", 0.3513, 0.6793, 0.8257], ["Ba", 0.21, 0.9911, 0.703], ["B", 0.375, 0.5386, 0.9533], ["B", 0.1809, 0.4771, 0.8695], ["O", 0.455, 0.4594, 0.869], ["O", 0.3188, 0.1607, 0.58], ["Ba", 0.5243, 0.6253, 0.7632], ["Ba", 0.963, 0.8827, 0.9352], ["B", 0.8692, 0.9332, 0.8776], ["O", 0.3561, 0.8458, 0.6992], ["B", 0.9975, 0.7135, 0.7315], ["O", 0.8535, 0.8701, 0.8148], ["O", 0.2327, 0.1307, 0.8683], ["O", 0.8106, 0.6261, 0.9654], ["O", 0.6631, 0.2595, 0.5756], ["O", 0.7158, 0.0988, 0.6745]]}, "structure_after_r2scan": {"lattice_angstrom": [[9.567, 5.524, 0.0], [-9.567, 5.524, 0.0], [0.0, 0.0, 51.907]], "sites_fractional": [["Ga", 0.9949, 0.5042, 0.5413], ["Ga", 0.1713, 0.8309, 0.5394], ["Ga", 0.9965, 0.997, 0.5402], ["Ga", 0.1659, 0.3327, 0.5335], ["Ga", 0.3275, 0.6654, 0.5405], ["Ga", 0.3382, 0.1704, 0.5456], ["Ga", 0.5103, 0.5011, 0.5435], ["Ga", 0.6666, 0.8374, 0.542], ["Ga", 0.5017, 0.0, 0.5322], ["Ga", 0.6669, 0.3247, 0.5436], ["Ga", 0.8366, 0.6657, 0.5402], ["Ga", 0.8412, 0.1629, 0.5417], ["N", 0.1626, 0.6621, 0.5269], ["N", 0.335, 0.0044, 0.5281], ["N", 0.1682, 0.1654, 0.5289], ["N", 0.3372, 0.5012, 0.5294], ["N", 0.4948, 0.828, 0.5274], ["N", 0.5022, 0.3307, 0.5296], ["N", 0.6711, 0.6715, 0.5291], ["N", 0.834, 0.9986, 0.5271], ["N", 0.6749, 0.163, 0.5278], ["N", 0.8272, 0.4948, 0.528], ["N", 0.0054, 0.8351, 0.5284], ["N", 0.9998, 0.3382, 0.5284], ["Ga", 0.1656, 0.6655, 0.4902], ["Ga", 0.3314, 0.0014, 0.4902], ["Ga", 0.1674, 0.1642, 0.4906], ["Ga", 0.3367, 0.5022, 0.4906], ["Ga", 0.5, 0.8308, 0.4898], ["Ga", 0.5005, 0.3328, 0.4922], ["Ga", 0.6675, 0.6673, 0.4915], ["Ga", 0.8329, 0.9997, 0.4905], ["Ga", 0.6704, 0.1695, 0.4901], ["Ga", 0.8317, 0.499, 0.4909], ["Ga", 1.0, 0.8331, 0.4908], ["Ga", 0.9979, 0.3345, 0.4902], ["N", 0.0, 0.5, 0.4782], ["N", 0.1667, 0.8333, 0.4782], ["N", 0.0, 0.0, 0.4782], ["N", 0.1667, 0.3333, 0.4782], ["N", 0.3333, 0.6667, 0.4782], ["N", 0.3333, 0.1667, 0.4782], ["N", 0.5, 0.5, 0.4782], ["N", 0.6667, 0.8333, 0.4782], ["N", 0.5, 0.0, 0.4782], ["N", 0.6667, 0.3333, 0.4782], ["N", 0.8333, 0.6667, 0.4782], ["N", 0.8333, 0.1667, 0.4782], ["Ga", 0.0, 0.5, 0.4405], ["Ga", 0.1667, 0.8333, 0.4405], ["Ga", 0.0, 0.0, 0.4405], ["Ga", 0.1667, 0.3333, 0.4405], ["Ga", 0.3333, 0.6667, 0.4405], ["Ga", 0.3333, 0.1667, 0.4405], ["Ga", 0.5, 0.5, 0.4405], ["Ga", 0.6667, 0.8333, 0.4405], ["Ga", 0.5, 0.0, 0.4405], ["Ga", 0.6667, 0.3333, 0.4405], ["Ga", 0.8333, 0.6667, 0.4405], ["Ga", 0.8333, 0.1667, 0.4405], ["N", 0.1667, 0.6667, 0.4281], ["N", 0.3333, 1.0, 0.4281], ["N", 0.1667, 0.1667, 0.4281], ["N", 0.3333, 0.5, 0.4281], ["N", 0.5, 0.8333, 0.4281], ["N", 0.5, 0.3333, 0.4281], ["N", 0.6667, 0.6667, 0.4281], ["N", 0.8333, 1.0, 0.4281], ["N", 0.6667, 0.1667, 0.4281], ["N", 0.8333, 0.5, 0.4281], ["N", 0.0, 0.8333, 0.4281], ["N", 1.0, 0.3333, 0.4281], ["Ga", 0.1667, 0.6667, 0.3904], ["Ga", 0.3333, 1.0, 0.3904], ["Ga", 0.1667, 0.1667, 0.3904], ["Ga", 0.3333, 0.5, 0.3904], ["Ga", 0.5, 0.8333, 0.3904], ["Ga", 0.5, 0.3333, 0.3904], ["Ga", 0.6667, 0.6667, 0.3904], ["Ga", 0.8333, 1.0, 0.3904], ["Ga", 0.6667, 0.1667, 0.3904], ["Ga", 0.8333, 0.5, 0.3904], ["Ga", 0.0, 0.8333, 0.3904], ["Ga", 1.0, 0.3333, 0.3904], ["N", 0.0, 0.5, 0.3781], ["N", 0.1667, 0.8333, 0.3781], ["N", 0.0, 0.0, 0.3781], ["N", 0.1667, 0.3333, 0.3781], ["N", 0.3333, 0.6667, 0.3781], ["N", 0.3333, 0.1667, 0.3781], ["N", 0.5, 0.5, 0.3781], ["N", 0.6667, 0.8333, 0.3781], ["N", 0.5, 0.0, 0.3781], ["N", 0.6667, 0.3333, 0.3781], ["N", 0.8333, 0.6667, 0.3781], ["N", 0.8333, 0.1667, 0.3781], ["Ga", 0.0, 0.5, 0.3404], ["Ga", 0.1667, 0.8333, 0.3404], ["Ga", 0.0, 0.0, 0.3404], ["Ga", 0.1667, 0.3333, 0.3404], ["Ga", 0.3333, 0.6667, 0.3404], ["Ga", 0.3333, 0.1667, 0.3404], ["Ga", 0.5, 0.5, 0.3404], ["Ga", 0.6667, 0.8333, 0.3404], ["Ga", 0.5, 0.0, 0.3404], ["Ga", 0.6667, 0.3333, 0.3404], ["Ga", 0.8333, 0.6667, 0.3404], ["Ga", 0.8333, 0.1667, 0.3404], ["N", 0.1667, 0.6667, 0.3281], ["N", 0.3333, 1.0, 0.3281], ["N", 0.1667, 0.1667, 0.3281], ["N", 0.3333, 0.5, 0.3281], ["N", 0.5, 0.8333, 0.3281], ["N", 0.5, 0.3333, 0.3281], ["N", 0.6667, 0.6667, 0.3281], ["N", 0.8333, 1.0, 0.3281], ["N", 0.6667, 0.1667, 0.3281], ["N", 0.8333, 0.5, 0.3281], ["N", 0.0, 0.8333, 0.3281], ["N", 1.0, 0.3333, 0.3281], ["H", 0.3333, 1.0, 0.3084], ["H", 0.1667, 0.1667, 0.3084], ["H", 0.3333, 0.5, 0.3084], ["H", 0.5, 0.8333, 0.3084], ["H", 0.6667, 0.6667, 0.3084], ["H", 0.6667, 0.1667, 0.3084], ["H", 0.8333, 0.5, 0.3084], ["H", 0.0, 0.8333, 0.3084], ["H", 1.0, 0.3333, 0.3084], ["Ga", 0.0022, 0.5026, 0.9986], ["Ga", 0.1653, 0.8379, 0.0001], ["Ga", 0.0065, 0.0227, 0.0003], ["Ga", 0.1525, 0.3109, 0.0001], ["Ga", 0.3361, 0.6639, 0.9991], ["Ga", 0.3381, 0.1685, 0.0009], ["Ga", 0.492, 0.4979, 0.9993], ["Ga", 0.6762, 0.8385, 0.0001], ["Ga", 0.4968, 0.9981, 0.9996], ["Ga", 0.6654, 0.3365, 0.0007], ["Ga", 0.8262, 0.6625, 0.0002], ["Ga", 0.8273, 0.1617, 0.0004], ["N", 0.1694, 0.6704, 0.0108], ["N", 0.3338, 0.9994, 0.0137], ["N", 0.1778, 0.1662, 0.0154], ["N", 0.3207, 0.49, 0.0119], ["N", 0.5039, 0.8342, 0.0111], ["N", 0.5006, 0.3375, 0.0125], ["N", 0.6608, 0.6645, 0.0119], ["N", 0.8358, 0.0041, 0.0144], ["N", 0.6616, 0.1674, 0.0119], ["N", 0.837, 0.5014, 0.0126], ["N", 0.9947, 0.8382, 0.0099], ["N", 0.9952, 0.3329, 0.0112], ["Ga", 0.1673, 0.6672, 0.0492], ["Ga", 0.3336, 0.0004, 0.0504], ["Ga", 0.1684, 0.1668, 0.0514], ["Ga", 0.3312, 0.498, 0.0495], ["Ga", 0.5008, 0.8339, 0.0493], ["Ga", 0.4996, 0.3339, 0.0499], ["Ga", 0.6654, 0.6662, 0.0497], ["Ga", 0.8338, 0.0006, 0.0508], ["Ga", 0.6656, 0.1665, 0.0497], ["Ga", 0.8343, 0.5, 0.0499], ["Ga", 0.9992, 0.8347, 0.049], ["Ga", 0.9994, 0.3336, 0.0494], ["N", 0.0, 0.5, 0.0624], ["N", 0.1667, 0.8333, 0.0624], ["N", 0.0, 0.0, 0.0624], ["N", 0.1667, 0.3333, 0.0624], ["N", 0.3333, 0.6667, 0.0624], ["N", 0.3333, 0.1667, 0.0624], ["N", 0.5, 0.5, 0.0624], ["N", 0.6667, 0.8333, 0.0624], ["N", 0.5, 0.0, 0.0624], ["N", 0.6667, 0.3333, 0.0624], ["N", 0.8333, 0.6667, 0.0624], ["N", 0.8333, 0.1667, 0.0624], ["Ga", 0.0, 0.5, 0.1001], ["Ga", 0.1667, 0.8333, 0.1001], ["Ga", 0.0, 0.0, 0.1001], ["Ga", 0.1667, 0.3333, 0.1001], ["Ga", 0.3333, 0.6667, 0.1001], ["Ga", 0.3333, 0.1667, 0.1001], ["Ga", 0.5, 0.5, 0.1001], ["Ga", 0.6667, 0.8333, 0.1001], ["Ga", 0.5, 0.0, 0.1001], ["Ga", 0.6667, 0.3333, 0.1001], ["Ga", 0.8333, 0.6667, 0.1001], ["Ga", 0.8333, 0.1667, 0.1001], ["N", 0.1667, 0.6667, 0.1124], ["N", 0.3333, 1.0, 0.1124], ["N", 0.1667, 0.1667, 0.1124], ["N", 0.3333, 0.5, 0.1124], ["N", 0.5, 0.8333, 0.1124], ["N", 0.5, 0.3333, 0.1124], ["N", 0.6667, 0.6667, 0.1124], ["N", 0.8333, 1.0, 0.1124], ["N", 0.6667, 0.1667, 0.1124], ["N", 0.8333, 0.5, 0.1124], ["N", 0.0, 0.8333, 0.1124], ["N", 1.0, 0.3333, 0.1124], ["Ga", 0.1667, 0.6667, 0.1501], ["Ga", 0.3333, 1.0, 0.1501], ["Ga", 0.1667, 0.1667, 0.1501], ["Ga", 0.3333, 0.5, 0.1501], ["Ga", 0.5, 0.8333, 0.1501], ["Ga", 0.5, 0.3333, 0.1501], ["Ga", 0.6667, 0.6667, 0.1501], ["Ga", 0.8333, 1.0, 0.1501], ["Ga", 0.6667, 0.1667, 0.1501], ["Ga", 0.8333, 0.5, 0.1501], ["Ga", 0.0, 0.8333, 0.1501], ["Ga", 1.0, 0.3333, 0.1501], ["N", 0.0, 0.5, 0.1624], ["N", 0.1667, 0.8333, 0.1624], ["N", 0.0, 0.0, 0.1624], ["N", 0.1667, 0.3333, 0.1624], ["N", 0.3333, 0.6667, 0.1624], ["N", 0.3333, 0.1667, 0.1624], ["N", 0.5, 0.5, 0.1624], ["N", 0.6667, 0.8333, 0.1624], ["N", 0.5, 0.0, 0.1624], ["N", 0.6667, 0.3333, 0.1624], ["N", 0.8333, 0.6667, 0.1624], ["N", 0.8333, 0.1667, 0.1624], ["Ga", 0.0, 0.5, 0.2001], ["Ga", 0.1667, 0.8333, 0.2001], ["Ga", 0.0, 0.0, 0.2001], ["Ga", 0.1667, 0.3333, 0.2001], ["Ga", 0.3333, 0.6667, 0.2001], ["Ga", 0.3333, 0.1667, 0.2001], ["Ga", 0.5, 0.5, 0.2001], ["Ga", 0.6667, 0.8333, 0.2001], ["Ga", 0.5, 0.0, 0.2001], ["Ga", 0.6667, 0.3333, 0.2001], ["Ga", 0.8333, 0.6667, 0.2001], ["Ga", 0.8333, 0.1667, 0.2001], ["N", 0.1667, 0.6667, 0.2125], ["N", 0.3333, 1.0, 0.2125], ["N", 0.1667, 0.1667, 0.2125], ["N", 0.3333, 0.5, 0.2125], ["N", 0.5, 0.8333, 0.2125], ["N", 0.5, 0.3333, 0.2125], ["N", 0.6667, 0.6667, 0.2125], ["N", 0.8333, 1.0, 0.2125], ["N", 0.6667, 0.1667, 0.2125], ["N", 0.8333, 0.5, 0.2125], ["N", 0.0, 0.8333, 0.2125], ["N", 1.0, 0.3333, 0.2125], ["H", 0.3333, 1.0, 0.2321], ["H", 0.1667, 0.1667, 0.2321], ["H", 0.3333, 0.5, 0.2321], ["H", 0.5, 0.8333, 0.2321], ["H", 0.6667, 0.6667, 0.2321], ["H", 0.6667, 0.1667, 0.2321], ["H", 0.8333, 0.5, 0.2321], ["H", 0.0, 0.8333, 0.2321], ["H", 1.0, 0.3333, 0.2321], ["Ba", 0.8861, 0.5966, 0.6643], ["O", 0.0524, 0.1669, 0.9739], ["B", 0.6091, 0.8588, 0.8769], ["O", 0.9232, 0.6225, 0.7542], ["B", 0.8987, 0.5763, 0.5881], ["O", 0.1854, 0.7674, 0.8659], ["O", 0.3, 0.664, 0.5757], ["B", 0.3339, 0.1422, 0.7663], ["O", 0.4392, 0.9843, 0.9644], ["O", 0.0479, 0.8581, 0.7404], ["O", 0.9165, 0.1819, 0.5747], ["O", 0.5989, 0.9341, 0.644], ["Ba", 0.2984, 0.7096, 0.9171], ["B", 0.3254, 0.0068, 0.9642], ["Ba", 0.7043, 0.7329, 0.6068], ["Ba", 0.8764, 0.2363, 0.8514], ["B", 0.671, 0.2975, 0.8799], ["O", 0.7581, 0.6186, 0.7845], ["B", 0.7862, 0.6061, 0.7597], ["O", 0.2236, 0.838, 0.8221], ["O", 0.5343, 0.8345, 0.7275], ["O", 0.3262, 0.5829, 0.8758], ["Ba", 0.4017, 0.3166, 0.9161], ["O", 0.6412, 0.166, 0.6346], ["O", 0.7498, 0.8745, 0.9669], ["Ba", 0.2753, 0.4282, 0.5999], ["O", 0.9821, 0.1495, 0.812], ["Ba", 0.6301, 0.1136, 0.9256], ["O", 0.1914, 0.8941, 0.9655], ["O", 0.5272, 0.6211, 0.676], ["O", 0.819, 0.018, 0.9297], ["Ba", 0.0366, 0.832, 0.7914], ["B", 0.589, 0.9757, 0.8076], ["Ba", 0.9109, 0.335, 0.6164], ["Ba", 0.0845, 0.2631, 0.6697], ["O", 0.6542, 0.8754, 0.575], ["O", 0.6146, 0.4774, 0.6587], ["O", 0.1507, 0.4314, 0.8463], ["B", 0.7712, 0.2616, 0.6821], ["O", 0.3474, 0.141, 0.9652], ["B", 0.1282, 0.7655, 0.8419], ["O", 0.0897, 0.4564, 0.8898], ["O", 0.9828, 0.995, 0.6802], ["B", 0.9754, 0.1109, 0.5875], ["O", 0.1367, 0.1234, 0.9099], ["O", 0.1374, 0.383, 0.7144], ["O", 0.2936, 0.7921, 0.6124], ["O", 0.7502, 0.9545, 0.8726], ["O", 0.7035, 0.5897, 0.7393], ["O", 0.7682, 0.1045, 0.9669], ["Ba", 0.5344, 0.392, 0.7097], ["Ba", 0.9498, 0.4278, 0.7271], ["O", 0.5439, 0.8728, 0.7927], ["B", 0.2611, 0.7529, 0.5878], ["O", 0.5399, 0.2222, 0.8914], ["O", 0.8365, 0.4866, 0.9339], ["O", 0.3011, 0.4798, 0.9319], ["B", 0.253, 0.3664, 0.7186], ["B", 0.5392, 0.5458, 0.6562], ["O", 0.4519, 0.4826, 0.9645], ["O", 0.3895, 0.1535, 0.7447], ["O", 0.9779, 0.9985, 0.5755], ["O", 0.1583, 0.4626, 0.6359], ["B", 0.9116, 0.0181, 0.8136], ["B", 0.9795, 0.5661, 0.9421], ["Ba", 0.7153, 0.871, 0.6866], ["O", 0.6232, 0.0685, 0.8247], ["Ba", 0.5603, 0.3473, 0.6116], ["B", 0.4423, 0.8449, 0.715], ["O", 0.7175, 0.3009, 0.7014], ["B", 0.1251, 0.1085, 0.8836], ["O", 0.8558, 0.5451, 0.6129], ["B", 0.7818, 0.9986, 0.9546], ["B", 0.9823, 0.9069, 0.6614], ["O", 0.3535, 0.4399, 0.7365], ["B", 0.7625, 0.4865, 0.9557], ["Ba", 0.3924, 0.031, 0.857], ["O", 0.1005, 0.8975, 0.6567], ["O", 0.2104, 0.8256, 0.5735], ["Ba", 0.9292, 0.5864, 0.8829], ["O", 0.2667, 0.2725, 0.7018], ["O", 0.0024, 0.6727, 0.7101], ["O", 0.975, 0.5212, 0.5764], ["O", 0.698, 0.375, 0.858], ["O", 0.2756, 0.1253, 0.7881], ["O", 0.5229, 0.5104, 0.5777], ["O", 0.4468, 0.5413, 0.8118], ["B", 0.4541, 0.5862, 0.873], ["O", 0.8603, 0.8192, 0.6482], ["O", 0.6671, 0.3604, 0.9653], ["Ba", 0.2725, 0.2998, 0.8262], ["O", 0.0354, 0.1569, 0.6106], ["Ba", 0.0283, 0.281, 0.9294], ["O", 0.9873, 0.6942, 0.8369], ["O", 0.5674, 0.7226, 0.8679], ["O", 0.7805, 0.2879, 0.8913], ["O", 0.8682, 0.6687, 0.5752], ["Ba", 0.6887, 0.5993, 0.8335], ["Ba", 0.3389, 0.6858, 0.6554], ["O", 0.8949, 0.3523, 0.6705], ["O", 0.9907, 0.0723, 0.8729], ["Ba", 0.546, 0.9992, 0.5969], ["O", 0.0621, 0.6783, 0.9281], ["O", 0.5221, 0.8973, 0.8872], ["O", 0.3665, 0.6486, 0.9646], ["O", 0.4776, 0.5406, 0.6323], ["O", 0.0166, 0.5094, 0.9625], ["O", 0.8722, 0.8319, 0.8875], ["Ba", 0.1356, 0.9511, 0.6082], ["B", 0.646, 0.0703, 0.6508], ["Ba", 0.3478, 0.6854, 0.8274], ["Ba", 0.2056, 0.9999, 0.7043], ["B", 0.3727, 0.5355, 0.954], ["B", 0.1814, 0.4814, 0.8707], ["O", 0.4702, 0.4764, 0.8732], ["O", 0.3273, 0.1619, 0.5802], ["Ba", 0.5262, 0.6365, 0.7654], ["Ba", 0.9642, 0.877, 0.9344], ["B", 0.8698, 0.943, 0.8783], ["O", 0.355, 0.8512, 0.7002], ["B", 0.9925, 0.7237, 0.7332], ["O", 0.8463, 0.8872, 0.8147], ["O", 0.2323, 0.1365, 0.8676], ["O", 0.8038, 0.6177, 0.9654], ["O", 0.6693, 0.2727, 0.5762], ["O", 0.7092, 0.1155, 0.6752]]}, "definitions": "The barrier for holes is the channel's valence edge less the insulator's, and that for electrons is the insulator's conduction edge less the channel's. By our own rule, the glass's valence edge passes over one filled level for every 20 anions, which in oxides usually puts it 0.2 to 0.7 eV under the highest, and with nitrogen can put it further. Its conduction edge passes over up to as many empty levels that are spread over fewer than ten atoms.", "run_times": ["r²SCAN and HSE06 on the channel's crystal (4 atoms): 11 s on 16 vCPUs (Intel Xeon).", "melt, quench and vibrations of the glass with PET-MAD, 6 runs (108 atoms): 2,261 to 2,433 s each on 4 vCPUs (AMD EPYC).", "r²SCAN relaxation of the glass in the DFT code, 6 runs (108 atoms): 517 to 604 s each on 16 vCPUs (AMD EPYC).", "levels of the glass in the DFT code, once with HSE06 and twice with dielectric-dependent PBE0, 6 runs (108 atoms): 249 to 600 s each on 16 vCPUs (AMD EPYC, Intel Xeon).", "melt and quench of the insulator on the channel with PET-MAD, 10 runs (294 atoms): 1,033 to 1,606 s each on 16 vCPUs (AMD EPYC).", "r²SCAN relaxation of the stack in the DFT code, 10 runs (384 atoms): 572 to 1,933 s each on 16 vCPUs (AMD EPYC, Intel Xeon)."]}